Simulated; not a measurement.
{"defect": "a vacancy of O", "passivant": "2 H", "place": "5.7 Å into the amorphous SiO₂ from interface 1, orthorhombic Hf₀.₅Zr₀.₅O₂(100) under amorphous SiO₂", "stack": "orthorhombic Hf₀.₅Zr₀.₅O₂(100) on amorphous SiO₂", "series": ["the passivants of one O vacancy (at O149, a vacancy of O) in a stack of orthorhombic Hf₀.₅Zr₀.₅O₂(100) on amorphous SiO₂, by the passivant", "2 H at the O vacancy of amorphous SiO₂ in a stack of orthorhombic Hf₀.₅Zr₀.₅O₂(100) on amorphous SiO₂, by its depth at interface 1, orthorhombic Hf₀.₅Zr₀.₅O₂(100) under amorphous SiO₂"], "model": "The clean cell has 261 atoms and is 11.3 × 11.3 Å in the plane. It repeats 13 Å of orthorhombic Hf₀.₅Zr₀.₅O₂ and 13 Å of amorphous SiO₂, with no vacuum. The periodic stack has 13 Å of orthorhombic Hf₀.₅Zr₀.₅O₂(100), at its own lattice, and 13 Å of amorphous SiO₂, with two abrupt interfaces and no hydrogen. The crystal's longest axis is normal to the interfaces, so it is polarised along them, and not across them. The glass was melted and quenched between the crystal's faces, with springs to keep the crystal whole, on the learned potential NEP89, and then annealed on the learned potential PET-MAD, while a restraint kept the layers from polarising along the normal. This one was chosen from 8 that r²SCAN relaxed, by their energies, gaps, built-in fields and odd coordinations. It was made with Hf, of which Zr then replaced half, in an ordered pattern. r²SCAN aged it by keeping whichever of 252 local disturbances lowered it, and relaxed its atoms and its period. It is one model of many possible local structures.", "method": "Plane-wave PAW DFT in our DFT code, with waves that fade out about a cutoff of 510 eV and end at 561, the one k-point (¼, ¼, ¼) and 0.01 eV of Gaussian smearing. The meta-GGA r²SCAN and the screened hybrid HSE06 each relaxed all the atoms, at a fixed lattice. The learned potential PET-MAD, which knows no charge, relaxed 48 starts of the bare defect and 54 with the passivant, and proposed their forms. Rough neutral single points, and then the relaxed states' orbitals, suggested which charges could be stable with the Fermi level between about -0.4 and 7.0 eV on HSE06's scale below. No charge past ±4 was tried, nor past ±2 in a cell that differs from the clean one only by an O atom or an added H. r²SCAN relaxed the likeliest forms, and any that were built by rule, with the charge +2, +1 or 0 when bare and +4, +3, +2, +1 or 0 with the passivant. In each charge that the bare defect or the passivated one held, it also relaxed any new form among the lowest two that another learned potential found from those forms and 32 or more distortions. For the bare and the passivated defect that search had two rounds, whose starts and forms are counted together, repeats included. The second had more and other distortions, and handed up to twice as many forms to r²SCAN. In the end each charge's Gaussian was moved across the layers from the defect's centre, by its fitted dipole over that charge and by 4 Å at most. The dipole was fitted again there, and that correction is the one used unless it gave a lower energy. The forms were then ranked again. HSE06 relaxed the lowest of them, and further starts. Each charge's lowest state was then solved again with a free spin and a search for lower electronic states. A charge counts only if it stays at the defect, and its periodic images are removed by this study's own solution of Komsa and Pasquarello's model for layered dielectrics. The single points are only of the charges that HSE06 holds. So small a cell can't show a shallow level. A layer's band edges are calculated apart, in the same functional on a k-mesh, and lined up by the potential at its inner atoms. They are the bulk material's, and lack a thin layer's confinement, though a monolayer's are those of the lone sheet. A crystal's have r²SCAN's shift from spin–orbit coupling, which nothing else has, and a glass's lie in the tails of its bands. No energy has vibrations or temperature.", "known_errors": "Against 10 measured activation energies of H₂'s reaction with dangling bonds and of the H's loss, with zero-point terms, HSE06 was 0.35 eV off on average (16% of their size). That missed our marks, but beat predicting no change between like cases. The others' mean misses were: HISS 0.36 eV (17%), r²SCAN 0.39 eV (18%). At the Si and Ge of a channel, its barriers counted from H₂ in the gas were on average 0.33 eV too low (21%), and its energies to free an H atom 0.48 eV too high (18%). Some of the measured barriers count from H₂ dissolved in the oxide, which could move that first error by 0.1 eV (6%) either way. Those are all in Si, SiGe, SiC or SiO₂, and no other material's, passivant's or step's energy was checked. r²SCAN's anharmonic X–H stretches were on average 2.6% from 12 measured ones, some of them on free surfaces. That failed our check, as it did no better between like cases than predicting no change. Against 10 measured levels of dangling bonds at Si and SiC under SiO₂, HSE06 was 0.58 eV off on average (28% of the gap). That failed our check, as it did no better between like cases than predicting no change. On Si its +1/0 levels were on average 0.31 eV too low (28%), and its 0/−1 levels 0.13 eV too high (12%). On SiC those of a C adatom over a second-layer C, which may not be the measured centre, were 2.01 eV too high (62%). Against 46 measured levels of main-group defects in bulk crystals, placed in the middle of such stacks' channels, HSE06 gave a value for 43, and was 0.13 eV off on average (7% of the gap). That missed our marks, but beat predicting no change between like cases. Against 24 measured levels of transition metals placed likewise, HSE06 was 0.18 eV off on average (13% of the gap). That passed our check. Against 9 measured levels in insulators, which are less surely assigned, HSE06 gave a value for 7, and was 0.54 eV off on average (8% of the insulator's calculated gap), mostly too low. That missed our marks, but beat predicting no change between like cases. Against 36 measured valence offsets at insulators, HSE06 was 0.73 eV off on average (36% of their size), mostly too low. That missed our marks, but beat predicting no change between like cases. HSE06's isotropic hyperfine couplings were a median of 22% from 9 measured ones. That missed our marks, but beat predicting no change between like cases. A 4×4 k-mesh moved r²SCAN's formation energies of seven defects by up to 0.03 eV (about 1%) in a stack on Si that is 12 Å wide, and a Si vacancy's by 0.18 eV (about 5%) in one of 11 Å. The search for forms had one round unless the method says two, and it can miss a lower one, above all in a glass. After one round, a harder search put some charge over 0.1 eV lower in r²SCAN in 18 of 70 random defects, by 0.55 eV on average (19% of those formation energies) and up to 1.3. After two, a third round did so in 8 of 50 others, by 0.47 eV on average (23% of those formation energies) and up to 1.0. A state with fewer than two unpaired electrons had our DFT code's light search for lower electronic states, and its standard one lowered none of 180 such states. In 139 defects, VASP's r²SCAN levels on the same structures differed by 0.02 eV on average (0.8% of the first layer's HSE06 gap). In 73 cases drawn at random, a wider search from another seed found a passivated form over 0.1 eV lower in r²SCAN for 21, by up to 3.44 eV (74% of its binding energy). In 69 cases, VASP's r²SCAN binding energy on the same structures differed by 0.03 eV on average (0.5%).", "notes": ["In HSE06's charge +4 the passivant has left the vacancy's neighbours, and bonds only to O202 and O226. That charge's energies and levels are those of the open vacancy with the passivant beside it.", "In HSE06's charge +3 the passivant has left the vacancy's neighbours, and bonds only to O202 and O226. That charge's energies and levels are those of the open vacancy with the passivant beside it.", "The lone interstitial: In HSE06's charge +1 it brings the new bond O124–H262. In HSE06's charge −1 it brings the new bonds Zr2–H262 and Si174–H262.", "Bare: In HSE06 these atoms have left their sites in the clean stack, by up to 2.1 Å: in charge +2 and +1, O196. The energies and levels of such a charge include that rearrangement.", "Bare: In HSE06's charge +2 and +1 the stack has rebonded well beyond the defect, and an atom over 5 Å away has moved by over 1 Å. Its energy and levels include that rearrangement.", "Bare: The defect may have further levels in its own layer's wider gap, since a charge whose orbital lies in the bands of orthorhombic Hf₀.₅Zr₀.₅O₂ can't be kept on it here.", "With the passivant: In r²SCAN charge +4 lies 0.39 eV lower, by its relaxation alone, once the defect has moved to a site nearby, which isn't counted here.", "With the passivant: In HSE06 these atoms have left their sites in the clean stack, by up to 2.1 Å: in charge +4 and +3, O196; in charge +2, O237. The energies and levels of such a charge include that rearrangement.", "With the passivant: In HSE06's charge +4 and +3 the stack has rebonded well beyond the defect, and an atom over 5 Å away has moved by over 1 Å. Its energy and levels include that rearrangement.", "With the passivant: The defect may have further levels in its own layer's wider gap, since a charge whose orbital lies in the bands of orthorhombic Hf₀.₅Zr₀.₅O₂ can't be kept on it here.", "With the passivant: At a level outside the gap of orthorhombic Hf₀.₅Zr₀.₅O₂, one of the two charges would in time give its carrier to those bands. It stays at the defect here, since this thin cell's gap is wider or its own atoms hold it.", "The interstitial H that some binding energies count from isn't at the named place in every charge. In HSE06 its charge +1 lies 0.4 Å into the orthorhombic Hf₀.₅Zr₀.₅O₂ and its charge −1 lies 0.4 Å into the amorphous SiO₂."], "conventions": "Edges, levels and orbitals count from each functional's own valence edge of orthorhombic Hf₀.₅Zr₀.₅O₂, where that layer comes nearest to the bare defect, though a lone interstitial inside that layer counts from the edge at its own place. A built-in field makes that edge vary with depth, which moves any energy that changes the charge. A binding energy is what it takes to remove the passivant, and a reaction energy is negative where passivation gives energy off. An energy at an edge or at mid-gap has the Fermi level there in orthorhombic Hf₀.₅Zr₀.₅O₂, and each defect in its lowest held charge. Atoms keep their numbers in the clean stack, added ones follow those, and z runs across the layers. Each near atom is at its periodic image nearest the defect, so a bond may cross the cell's edge. An IAO charge is an atom's charge in our DFT code's intrinsic atomic orbitals.", "band_edges_eV": {"HSE06": {"orthorhombic Hf₀.₅Zr₀.₅O₂": {"valence": 0.0, "conduction": 5.57}, "amorphous SiO₂": {"valence": -0.43, "conduction": 7.04}}, "HISS": {"orthorhombic Hf₀.₅Zr₀.₅O₂": {"valence": 0.0, "conduction": 6.44}, "amorphous SiO₂": {"valence": -0.46, "conduction": 8.08}}, "TASK": {"orthorhombic Hf₀.₅Zr₀.₅O₂": {"valence": 0.0, "conduction": 5.2}, "amorphous SiO₂": {"valence": -0.42, "conduction": 8.08}}, "r²SCAN": {"orthorhombic Hf₀.₅Zr₀.₅O₂": {"valence": 0.0, "conduction": 4.45}, "amorphous SiO₂": {"valence": -0.33, "conduction": 6.04}}, "G₀W₀ from HSE06, in the bulk crystal, on HSE06's scale, with no like correction to the defect's levels": {"known_error": "G₀W₀'s edges aren't shown to be better than the hybrids'. It has no vertex terms or vibrations, its gap of Si is 1.41 eV, or 26% over the 1.12 measured at room temperature, and a start from r²SCAN made seven crystals' gaps 6 to 15% narrower.", "orthorhombic Hf₀.₅Zr₀.₅O₂": {"valence": -0.77, "conduction": 5.62}}}, "binding_energy_eV": {"against 2 free H atoms": {"with both in charge +2": {"HSE06": 6.32, "HISS": 6.5, "r²SCAN": 6.3}, "with both in charge +1": {"HSE06": 4.19, "HISS": 4.29, "r²SCAN": 4.33}, "with both in charge 0": {"HSE06": 6.02, "HISS": 6.17, "r²SCAN": 6.31}, "at the valence edge": {"HSE06": 7.7, "HISS": 9.01, "r²SCAN": 6.3}, "at mid-gap": {"HSE06": 6.32, "HISS": 6.5, "r²SCAN": 6.3}, "at the conduction edge": {"HSE06": 6.02, "HISS": 6.17, "r²SCAN": 6.31}}, "against 2 separate atoms of interstitial H, as found at one place 2.8 Å into the amorphous SiO₂": {"at the valence edge, where HSE06 gives that the charge +1": {"r²SCAN": -2.76}, "at mid-gap, where HSE06 gives that the charge +1": {"HSE06": 1.34, "r²SCAN": 1.69}, "at the conduction edge, where HSE06 gives that the charge −1": {"HSE06": -0.04, "r²SCAN": 0.74}}}, "reaction_energy_at_mid-gap_eV": {"exchanging atoms with H₂ molecules": {"HSE06": -1.79, "HISS": -1.97, "r²SCAN": -1.63}}, "effect on the gap of orthorhombic Hf₀.₅Zr₀.₅O₂": {"bare, it has a deep level in the gap; with the passivant, it has a deep level in the gap, but in charge +4 the passivant has left the vacancy": ["HSE06", "HISS", "TASK"], "bare, it has a deep level in the gap; with the passivant, it has a deep level in the gap": ["r²SCAN"]}, "lowest_held_charges_as_the_Fermi_level_rises_through_that_gap": {"bare": {"HSE06": ["+2", "0"], "HISS": ["+2", "0"], "TASK": ["+2", "+1", "0"], "r²SCAN": ["+2", "0"]}, "passivated": {"HSE06": ["+4", "+2", "0"], "HISS": ["+4", "+2", "0"], "TASK": ["+4", "+2", "0"], "r²SCAN": ["+2", "0"]}}, "charge_transition_levels_eV": {"bare": {"+2/+1, which are never the lowest together in HSE06": {"HSE06": 3.17, "HISS": 3.75, "TASK": 2.71, "r²SCAN": 2.31}, "+2/0": {"HSE06": 3.0, "HISS": 3.61, "TASK": 2.93, "r²SCAN": 2.27}, "+1/0, which are never the lowest together in HSE06": {"HSE06": 2.84, "HISS": 3.47, "TASK": 3.14, "r²SCAN": 2.24}}, "passivated": {"+4/+2": {"HSE06": 0.69, "HISS": 1.26, "TASK": 0.03, "r²SCAN": -0.03}, "+3/+2, which are never the lowest together in HSE06": {"HSE06": -0.25, "HISS": 0.22, "TASK": -0.88, "r²SCAN": -0.87}, "+2/+1, which are never the lowest together in HSE06": {"HSE06": 5.29, "HISS": 5.96, "TASK": 4.97, "r²SCAN": 4.29}, "+2/0": {"HSE06": 3.15, "HISS": 3.78, "TASK": 2.5, "r²SCAN": 2.27}, "+1/0, which are never the lowest together in HSE06": {"HSE06": 1.01, "HISS": 1.59, "TASK": 0.03, "r²SCAN": 0.25}}}, "agreement_of_the_functionals": {"spread_of_the_binding_energy_at_mid-gap": "0.20 eV, or 3% of HSE06's binding energy", "all_give_the_reaction_with_the_elements_one_sign": true}, "bare_at_mid-gap_in_HSE06": [{"charge": "+2", "net_spin_moment_mu_B": 0, "atoms": [{"atom": "Si182", "bonds_angstrom": {"O211": 1.557, "O148": 1.569, "O210": 1.622, "O209": 1.872}, "bond_angles_degrees": [85.3, 111.9, 113.6, 113.8, 114.4, 114.6], "iao_charge": 1.86, "iao_charge_in_the_clean_stack": 1.83}, {"atom": "Si185", "bonds_angstrom": {"O194": 1.587, "O224": 1.595, "O237": 1.609, "O209": 1.8}, "bond_angles_degrees": [97.6, 99.1, 108.9, 115.9, 117.0, 119.0], "iao_charge": 1.85, "iao_charge_in_the_clean_stack": 1.84}, {"atom": "Zr43", "bonds_angstrom": {"O94": 1.973, "O147": 2.022, "O115": 2.083, "O128": 2.084, "O105": 2.127, "O205": 2.164}, "iao_charge": 1.53, "iao_charge_in_the_clean_stack": 1.58}, {"atom": "O196", "bonds_angstrom": {"Si154": 1.613, "Si159": 1.634}, "bond_angles_degrees": [119.8], "iao_charge": -0.92, "iao_charge_in_the_clean_stack": -0.82}, {"atom": "Hf50", "bonds_angstrom": {"O127": 1.919, "O135": 2.018, "O105": 2.181, "O214": 2.188, "O137": 2.224, "O119": 2.527, "O242": 2.63}, "iao_charge": 1.62, "iao_charge_in_the_clean_stack": 1.57}, {"atom": "Si154", "bonds_angstrom": {"O145": 1.572, "O141": 1.612, "O196": 1.613, "O242": 1.704}, "bond_angles_degrees": [105.1, 107.0, 108.5, 109.3, 109.8, 116.6], "iao_charge": 1.77, "iao_charge_in_the_clean_stack": 1.77}, {"atom": "O237", "bonds_angstrom": {"Si185": 1.609, "Si159": 1.679}, "bond_angles_degrees": [131.1], "iao_charge": -0.91, "iao_charge_in_the_clean_stack": -0.91}], "distances_across_the_defect_angstrom": {"Si182–Si185": 3.47}, "new_bonds_angstrom": {"Hf50–O137": 2.22, "Si154–O196": 1.61, "Si182–O209": 1.87, "Si185–O237": 1.61}, "broken_bonds_angstrom": {"Zr43–O196": 4.0, "Hf50–O196": 3.53, "Si154–O237": 3.1}, "largest_move_of_a_host_atom_angstrom": {"within 5 Å": 1.96, "beyond": 2.15}, "included_correction_for_periodic_images_eV": 0.36}], "passivated_in_HSE06": [{"charge": "+4", "net_spin_moment_mu_B": 0, "atoms": [{"atom": "H262", "bonds_angstrom": {"O202": 0.977}, "iao_charge": 0.45}, {"atom": "H263", "bonds_angstrom": {"O226": 0.971}, "iao_charge": 0.46}, {"atom": "Si182", "bonds_angstrom": {"O210": 1.536, "O211": 1.543, "O148": 1.543}, "bond_angles_degrees": [115.9, 119.9, 124.1], "iao_charge": 1.94, "iao_charge_in_the_clean_stack": 1.83}, {"atom": "Si185", "bonds_angstrom": {"O237": 1.587, "O224": 1.609, "O194": 1.611, "O209": 1.639}, "bond_angles_degrees": [101.8, 101.9, 108.5, 110.0, 114.4, 120.2], "iao_charge": 1.84, "iao_charge_in_the_clean_stack": 1.84}, {"atom": "Zr43", "bonds_angstrom": {"O94": 1.968, "O147": 2.033, "O128": 2.08, "O115": 2.091, "O105": 2.128, "O205": 2.164}, "iao_charge": 1.54, "iao_charge_in_the_clean_stack": 1.58}, {"atom": "O196", "bonds_angstrom": {"Si154": 1.612, "Si159": 1.625}, "bond_angles_degrees": [120.4], "iao_charge": -0.91, "iao_charge_in_the_clean_stack": -0.82}, {"atom": "Hf50", "bonds_angstrom": {"O127": 1.911, "O135": 2.054, "O105": 2.161, "O214": 2.194, "O137": 2.353, "O119": 2.404, "O242": 2.578}, "iao_charge": 1.64, "iao_charge_in_the_clean_stack": 1.57}, {"atom": "Si154", "bonds_angstrom": {"O145": 1.563, "O196": 1.612, "O141": 1.64, "O242": 1.681}, "bond_angles_degrees": [100.5, 104.8, 108.6, 112.3, 113.1, 117.4], "iao_charge": 1.76, "iao_charge_in_the_clean_stack": 1.77}], "distances_across_the_defect_angstrom": {"Si182–Si185": 4.55}, "new_bonds_angstrom": {"Hf50–O137": 2.35, "Si154–O196": 1.61, "Si185–O237": 1.59, "O202–H262": 0.98, "O226–H263": 0.97}, "broken_bonds_angstrom": {"Zr43–O196": 3.8, "Hf50–O196": 3.47, "Si154–O237": 3.2}, "largest_move_of_a_host_atom_angstrom": {"within 5 Å": 1.79, "beyond": 2.0}, "localised_orbitals": [{"eV": 3.77, "spin": "both", "filling": 0.0, "share_on_the_near_atoms": 0.82, "largest_shares": {"Si182": 0.43, "O148": 0.11, "O210": 0.11, "O211": 0.1}}, {"eV": 4.48, "spin": "both", "filling": 0.0, "share_on_the_near_atoms": 0.9, "largest_shares": {"Si182": 0.49, "O148": 0.11, "O210": 0.11, "O211": 0.11}}], "included_correction_for_periodic_images_eV": 1.8}, {"charge": "+3", "net_spin_moment_mu_B": 1, "atoms": [{"atom": "H262", "bonds_angstrom": {"O202": 0.984}, "iao_charge": 0.44}, {"atom": "H263", "bonds_angstrom": {"O226": 1.034}, "iao_charge": 0.4}, {"atom": "Si182", "bonds_angstrom": {"O210": 1.609, "O148": 1.61, "O211": 1.663}, "bond_angles_degrees": [102.2, 108.6, 110.4], "iao_charge": 1.42, "iao_charge_in_the_clean_stack": 1.83}, {"atom": "Si185", "bonds_angstrom": {"O237": 1.6, "O224": 1.601, "O194": 1.608, "O209": 1.657}, "bond_angles_degrees": [100.2, 100.4, 110.7, 112.9, 116.0, 117.2], "iao_charge": 1.85, "iao_charge_in_the_clean_stack": 1.84}, {"atom": "Zr43", "bonds_angstrom": {"O94": 1.969, "O147": 2.029, "O128": 2.081, "O115": 2.089, "O105": 2.131, "O205": 2.172}, "iao_charge": 1.54, "iao_charge_in_the_clean_stack": 1.58}, {"atom": "O196", "bonds_angstrom": {"Si154": 1.617, "Si159": 1.634}, "bond_angles_degrees": [120.6], "iao_charge": -0.91, "iao_charge_in_the_clean_stack": -0.82}, {"atom": "Hf50", "bonds_angstrom": {"O127": 1.92, "O135": 2.029, "O137": 2.164, "O105": 2.179, "O214": 2.196, "O242": 2.552, "O119": 2.754}, "iao_charge": 1.63, "iao_charge_in_the_clean_stack": 1.57}, {"atom": "Si154", "bonds_angstrom": {"O145": 1.568, "O196": 1.617, "O141": 1.624, "O242": 1.694}, "bond_angles_degrees": [103.1, 106.4, 106.6, 111.6, 112.0, 116.7], "iao_charge": 1.76, "iao_charge_in_the_clean_stack": 1.77}], "distances_across_the_defect_angstrom": {"Si182–Si185": 4.77}, "new_bonds_angstrom": {"Hf50–O137": 2.16, "Si154–O196": 1.62, "Si185–O237": 1.6, "O202–H262": 0.98, "O226–H263": 1.03}, "broken_bonds_angstrom": {"Zr43–O196": 3.82, "Hf50–O196": 3.4, "Si154–O237": 3.17}, "largest_move_of_a_host_atom_angstrom": {"within 5 Å": 1.84, "beyond": 2.01}, "hirshfeld_spins": {"Si182": 0.68}, "hyperfine_couplings_MHz": [{"atom": "Si182", "isotope": "Si-29", "isotropic": -1213.4, "principal_values": [-1336.6, -1152.2, -1151.5]}, {"atom": "O210", "isotope": "O-17", "isotropic": -85.1, "principal_values": [-99.5, -78.4, -77.3]}, {"atom": "O148", "isotope": "O-17", "isotropic": -64.6, "principal_values": [-89.2, -53.0, -51.6]}, {"atom": "O211", "isotope": "O-17", "isotropic": -51.5, "principal_values": [-73.1, -41.1, -40.2]}], "localised_orbitals": [{"eV": 0.45, "spin": "up", "filling": 1.0, "share_on_the_near_atoms": 0.91, "largest_shares": {"Si182": 0.63, "O148": 0.1}}, {"eV": 3.91, "spin": "down", "filling": 0.0, "share_on_the_near_atoms": 0.85, "largest_shares": {"Si182": 0.59}}], "included_correction_for_periodic_images_eV": 0.92}, {"charge": "+2", "net_spin_moment_mu_B": 0, "atoms": [{"atom": "H262", "bonds_angstrom": {"Si182": 1.468}, "iao_charge": -0.17}, {"atom": "H263", "bonds_angstrom": {"O237": 0.959}, "iao_charge": 0.43}, {"atom": "Si182", "bonds_angstrom": {"H262": 1.468, "O211": 1.602, "O210": 1.611, "O148": 1.617}, "bond_angles_degrees": [104.6, 108.3, 109.7, 110.7, 111.2, 112.2], "iao_charge": 1.57, "iao_charge_in_the_clean_stack": 1.83}, {"atom": "Si185", "bonds_angstrom": {"O237": 1.617, "O209": 1.618, "O194": 1.619, "O224": 1.619}, "bond_angles_degrees": [105.0, 108.0, 109.3, 110.7, 111.6, 112.0], "iao_charge": 1.84, "iao_charge_in_the_clean_stack": 1.84}, {"atom": "Si154", "bonds_angstrom": {"O145": 1.568, "O141": 1.592, "O242": 1.652, "O250": 1.7}, "bond_angles_degrees": [96.7, 101.9, 106.8, 107.6, 118.4, 121.5], "iao_charge": 1.76, "iao_charge_in_the_clean_stack": 1.77}, {"atom": "O237", "bonds_angstrom": {"H263": 0.959, "Si185": 1.617}, "bond_angles_degrees": [118.3], "iao_charge": -0.86, "iao_charge_in_the_clean_stack": -0.91}, {"atom": "Si159", "bonds_angstrom": {"O135": 1.582, "O138": 1.615, "O196": 1.663, "O137": 1.699}, "bond_angles_degrees": [94.6, 98.8, 107.2, 108.2, 121.0, 124.0], "iao_charge": 1.73, "iao_charge_in_the_clean_stack": 1.78}], "distances_across_the_defect_angstrom": {"Si182–Si185": 4.16}, "new_bonds_angstrom": {"O137–Si159": 1.7, "Si154–O250": 1.7, "Si182–H262": 1.47, "Si185–O237": 1.62, "O237–H263": 0.96}, "broken_bonds_angstrom": {"Si154–O237": 3.98, "Si159–O237": 4.03}, "largest_move_of_a_host_atom_angstrom": {"within 5 Å": 2.14, "beyond": 0.44}, "included_correction_for_periodic_images_eV": 0.12, "near_atoms_angstrom": {"O224": [1.01, 1.0, 0.81], "H262": [-1.36, -0.76, 0.72], "O209": [1.13, -0.66, -1.15], "Si185": [1.26, 0.92, -0.79], "O194": [0.17, 1.78, -1.62], "Si182": [-2.14, -1.43, -0.33], "Si162": [0.28, -1.61, -2.11], "O210": [-1.21, -1.82, -1.58], "O226": [-1.99, 1.95, -0.24], "Si181": [-1.35, 2.3, -1.68], "Si156": [1.58, 1.98, 1.94], "O237": [2.75, 1.4, -1.19], "O211": [-3.27, -0.47, -0.94], "H263": [2.9, 2.34, -1.34], "O148": [-2.82, -2.78, 0.24], "O215": [1.77, 3.45, 1.28], "O228": [-0.86, -3.65, 1.76], "O217": [-3.32, 1.55, 2.05], "O141": [3.4, -0.89, -2.91], "Si173": [-2.44, -3.53, 1.62], "O221": [-2.92, -2.62, 2.84], "O135": [1.14, 2.43, -4.81], "O242": [2.31, -0.26, -5.2], "Si154": [3.73, -0.65, -4.45], "O138": [2.88, 3.98, -3.29], "Si159": [2.43, 3.34, -4.7], "O250": [3.91, -2.19, -5.15], "O196": [3.39, 2.32, -5.6], "O145": [5.04, 0.07, -4.9], "O137": [2.26, 4.6, -5.83]}}, {"charge": "+1", "net_spin_moment_mu_B": 1, "atoms": [{"atom": "H262", "bonds_angstrom": {"Si182": 1.469}, "iao_charge": -0.18}, {"atom": "H263", "bonds_angstrom": {"O237": 0.99}, "iao_charge": 0.38}, {"atom": "Si182", "bonds_angstrom": {"H262": 1.469, "O211": 1.603, "O210": 1.611, "O148": 1.616}, "bond_angles_degrees": [104.2, 109.4, 110.0, 110.3, 111.2, 111.6], "iao_charge": 1.57, "iao_charge_in_the_clean_stack": 1.83}, {"atom": "Si185", "bonds_angstrom": {"O224": 1.609, "O209": 1.612, "O194": 1.613}, "bond_angles_degrees": [106.5, 112.8, 114.8], "iao_charge": 1.42, "iao_charge_in_the_clean_stack": 1.84}], "distances_across_the_defect_angstrom": {"Si182–Si185": 4.12}, "new_bonds_angstrom": {"Si182–H262": 1.47, "O237–H263": 0.99}, "largest_move_of_a_host_atom_angstrom": {"within 5 Å": 1.17, "beyond": 0.09}, "hirshfeld_spins": {"Si185": 0.57, "H263": 0.1}, "hyperfine_couplings_MHz": [{"atom": "Si185", "isotope": "Si-29", "isotropic": -826.8, "principal_values": [-927.5, -776.5, -776.4]}, {"atom": "O194", "isotope": "O-17", "isotropic": -100.2, "principal_values": [-115.9, -93.0, -91.8]}, {"atom": "O209", "isotope": "O-17", "isotropic": -63.8, "principal_values": [-83.7, -54.2, -53.4]}, {"atom": "O224", "isotope": "O-17", "isotropic": -39.7, "principal_values": [-64.2, -28.0, -27.0]}], "localised_orbitals": [{"eV": 1.38, "spin": "up", "filling": 1.0, "share_on_the_near_atoms": 0.96, "largest_shares": {"Si185": 0.43, "H263": 0.21, "O224": 0.1, "O209": 0.09}}, {"eV": 4.59, "spin": "down", "filling": 0.0, "share_on_the_near_atoms": 0.93, "largest_shares": {"Si185": 0.4, "H263": 0.25, "O224": 0.07, "O209": 0.06}}], "included_correction_for_periodic_images_eV": 0.09}, {"charge": "0", "net_spin_moment_mu_B": 0, "atoms": [{"atom": "H262", "bonds_angstrom": {"Si182": 1.468}, "iao_charge": -0.18}, {"atom": "H263", "bonds_angstrom": {"Si185": 1.46}, "iao_charge": -0.16}, {"atom": "Si182", "bonds_angstrom": {"H262": 1.468, "O211": 1.602, "O210": 1.608, "O148": 1.621}, "bond_angles_degrees": [104.7, 109.4, 109.6, 109.7, 111.4, 111.9], "iao_charge": 1.57, "iao_charge_in_the_clean_stack": 1.83}, {"atom": "Si185", "bonds_angstrom": {"H263": 1.46, "O209": 1.62, "O194": 1.624, "O224": 1.627}, "bond_angles_degrees": [105.9, 108.7, 109.4, 110.1, 110.7, 111.8], "iao_charge": 1.56, "iao_charge_in_the_clean_stack": 1.84}], "distances_across_the_defect_angstrom": {"Si182–Si185": 4.12}, "new_bonds_angstrom": {"Si182–H262": 1.47, "Si185–H263": 1.46}, "largest_move_of_a_host_atom_angstrom": {"within 5 Å": 1.16, "beyond": 0.09}, "included_correction_for_periodic_images_eV": 0.0}], "hydrogen's_vibrations_in_r²SCAN": {"charge": "+2", "stretches_with_only_that_bond's_atoms_moving_per_cm": [{"bond": "Si182–H262", "length_angstrom": 1.469, "with_H": {"harmonic": 2300, "anharmonic_fundamental": 2236}, "with_D": {"harmonic": 1655, "anharmonic_fundamental": 1621}}, {"bond": "O237–H263", "length_angstrom": 0.961, "with_H": {"harmonic": 3836, "anharmonic_fundamental": 3671}, "with_D": {"harmonic": 2792, "anharmonic_fundamental": 2705}}], "harmonic_modes_of_its_H_with_all_other_atoms_held_per_cm": [293, 821, 824, 856, 2262, 3728], "their_zero_point_energy_eV": {"H": 0.545, "D": 0.385}}, "higher_forms_with_the_passivant": {"charge +4": {"HSE06": [{"eV_higher": 0.15, "net_spin_moment_mu_B": 0, "new_bonds_angstrom": {"Hf50–O137": 2.27, "Si154–O196": 1.62, "Si182–O209": 1.84, "Si185–O237": 1.59, "O202–H262": 0.97, "O226–H263": 1.0}, "broken_bonds_angstrom": {"Zr43–O196": 4.03, "Hf50–O196": 3.6, "Si154–O237": 3.11}}], "r²SCAN": [{"eV_higher": 0.2, "net_spin_moment_mu_B": 0, "new_bonds_angstrom": {"Hf50–O137": 2.24, "Si154–O196": 1.62, "Si182–O209": 1.85, "Si185–O237": 1.59, "O202–H262": 0.97, "O226–H263": 1.01}, "broken_bonds_angstrom": {"Zr43–O196": 3.98, "Hf50–O196": 3.58, "Si154–O237": 3.11}}, {"eV_higher": 0.45, "net_spin_moment_mu_B": 0, "new_bonds_angstrom": {"Hf50–O137": 2.2, "Si154–O196": 1.62, "Si185–O237": 1.57, "O224–H263": 1.0, "O226–H262": 0.99}, "broken_bonds_angstrom": {"Zr43–O196": 3.72, "Hf50–O196": 3.43, "Si154–O237": 3.16}}, {"eV_higher": 0.78, "net_spin_moment_mu_B": 0, "new_bonds_angstrom": {"Hf50–O137": 2.24, "Si154–O196": 1.62, "Si182–O209": 1.98, "Si185–O237": 1.57, "O224–H262": 0.98, "O226–H263": 1.01}, "broken_bonds_angstrom": {"Zr43–O196": 3.96, "Hf50–O196": 3.6, "Si154–O237": 3.09}}]}, "charge +2": {"r²SCAN": [{"eV_higher": 1.27, "net_spin_moment_mu_B": 0, "new_bonds_angstrom": {"O137–Si159": 1.7, "Si154–O250": 1.71, "Si162–Si182": 2.37, "Si185–O237": 1.61, "O210–H262": 0.97, "O237–H263": 0.96}, "broken_bonds_angstrom": {"Si154–O237": 3.85, "Si159–O237": 3.86, "Si162–O210": 3.24}}, {"eV_higher": 1.94, "net_spin_moment_mu_B": 0, "new_bonds_angstrom": {"Si182–H262": 1.64, "Si185–H262": 1.68, "O237–H263": 0.97}}, {"eV_higher": 2.87, "net_spin_moment_mu_B": 0, "new_bonds_angstrom": {"Hf50–O137": 2.19, "Si154–O196": 1.62, "Si185–O237": 1.61, "O202–H262": 0.99, "O211–H263": 0.98}, "broken_bonds_angstrom": {"Zr43–O196": 3.77, "Hf50–O196": 3.37, "Si154–O237": 3.12}}, {"eV_higher": 3.22, "net_spin_moment_mu_B": 0, "new_bonds_angstrom": {"Si182–Si185": 2.4, "O209–H263": 1.0, "O211–H262": 1.07}}, {"eV_higher": 3.7, "net_spin_moment_mu_B": 0, "new_bonds_angstrom": {"Si182–Si185": 2.4, "O209–H262": 1.0, "O210–H263": 0.98}}, {"eV_higher": 3.74, "net_spin_moment_mu_B": 0, "new_bonds_angstrom": {"O148–H262": 0.98, "Si182–Si185": 2.42, "O213–H263": 1.0}}, {"eV_higher": 4.32, "net_spin_moment_mu_B": 0, "new_bonds_angstrom": {"O148–H263": 1.0, "Si182–Si185": 2.39, "O224–H262": 0.99}}]}, "charge +1": {"r²SCAN": [{"eV_higher": 0.69, "net_spin_moment_mu_B": 1, "new_bonds_angstrom": {"Si185–H262": 1.47, "O237–H263": 0.97}}]}, "charge 0": {"r²SCAN": [{"eV_higher": 0.29, "net_spin_moment_mu_B": 0, "new_bonds_angstrom": {"Si182–H263": 1.46, "Si185–H262": 1.46}}, {"eV_higher": 4.72, "net_spin_moment_mu_B": 0, "new_bonds_angstrom": {"Si185–H262": 1.45, "O237–H263": 0.97}}]}}, "run_times": ["r²SCAN relaxation in our DFT code, 75 runs (260 to 262 atoms): 140 to 4,849 s each on 16 vCPUs (AMD EPYC, AMD EPYC 9755, AMD EPYC 9R45, Intel Xeon, Intel Xeon 6975P-C, Intel Xeon Platinum 8488C).", "search of the defect's forms with the learned potential PET-MAD, 6 runs (260 to 262 atoms): 168 to 778 s each on 16 vCPUs (AMD EPYC, Intel Xeon).", "r²SCAN single point with a search for lower states in our DFT code, 12 runs (260 to 262 atoms): 239 to 1,342 s each on 16 vCPUs (AMD EPYC, Intel Xeon, Intel Xeon 6975P-C, Intel Xeon Platinum 8259CL).", "r²SCAN rough single points on the proposed forms in our DFT code, 8 runs (260 to 262 atoms): 151 to 347 s each on 16 vCPUs (AMD EPYC, AMD EPYC 9755, Intel Xeon).", "relaxations with a learned potential, and not DFT, 19 runs (260 to 262 atoms): 5 to 24 s each on one shared H100.", "r²SCAN relaxation in our DFT code, 9 runs (260 to 262 atoms): 22 to 38 s each on one H100.", "HSE06 relaxation in our DFT code, 3 runs (261 to 262 atoms): 552 to 1,864 s each on 16 vCPUs (AMD EPYC, Intel Xeon).", "HSE06 single point with a search for lower states in our DFT code, 4 runs (261 to 262 atoms): 48 to 51 s each on one H200.", "HSE06 relaxation in our DFT code, 10 runs (260 to 262 atoms): 22 to 53 s each on one H100.", "HSE06 single point with a search for lower states in our DFT code, 8 runs (260 to 262 atoms): 53 to 65 s each on one H100.", "HISS single point with a search for lower states in our DFT code, 9 runs (260 to 262 atoms): 67 to 90 s each on one H100.", "TASK single point with a search for lower states in our DFT code, 8 runs (260 to 262 atoms): 18 to 28 s each on one H100.", "TASK single point with a search for lower states in our DFT code (261 atoms): 261 s on 16 vCPUs (AMD EPYC).", "r²SCAN displacements of hydrogen in our DFT code (262 atoms): 2,049 s on 16 vCPUs (Intel Xeon).", "HSE06 relaxation in our DFT code (262 atoms): 53 s on one H200."]}